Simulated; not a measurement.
{"formula": "LiSnCl3", "space_group": "R3c", "property": "electric field gradients and quadrupole couplings", "method": {"name": "r²SCAN+rVV10", "program": "dft", "known_error": "In our tests on 74 crystals, 83 quadrupole couplings of various elements lay typically 10% from the measured ones, and within 25% four times in five, though small ones can be far off."}, "notes": ["The gradients are for atoms at rest. Vzz is the tensor's principal value of largest size. A coupling is the size of eQVzz/h, for the isotope's tabulated quadrupole moment Q (Stone, IAEA, INDC(NDS)-0833, 2021).", "Spin–orbit coupling is left out, which can move the gradients at and beside Sn. In our tests it moved some heavy elements' by next to nothing, and Bi's in Bi₂Se₃ by over half.", "The remaining notes are on the crystal's structure and ground state.", "The gap of a halide in r²SCAN+rVV10 is typically 25 to 35% too narrow, by our tests."], "structure": {"cell": {"a": 6.91, "c": 17.615}, "sites": [["Li", "6a", 0, 0, 0], ["Sn", "6a", 0, 0, 0.1951], ["Cl", "18b", 0.0125, 0.4348, 0.2636]], "relaxed_in": "r²SCAN+rVV10", "starting_structure": "a calculated one from the Materials Project"}, "values": {"sites": {"Li": {"Vzz_1e21_V_per_m2": 0.035, "asymmetry": 0.0, "isotope": "7Li", "quadrupole_coupling_size_MHz": 0.034, "highest_NQR_line_MHz": 0.017}, "Sn": {"Vzz_1e21_V_per_m2": -12.5, "asymmetry": 0.0}, "Cl": {"Vzz_1e21_V_per_m2": 8.52, "asymmetry": 0.32, "Vzz_axis": "towards a neighbouring Sn", "isotope": "35Cl", "quadrupole_coupling_size_MHz": 16.8, "highest_NQR_line_MHz": 8.56}}}, "ground_state": {"method": "r²SCAN+rVV10", "program": "dft", "energy_above_hull_meV_per_atom": 19, "magnetic_order": "none"}, "notes_on_the_results": {"notes": ["By Löwdin's projections, Cl's p orbital along the axis of Vzz holds 1.72 electrons, and the two across it 1.91 each on average. These counts move charge from anions to cations, so they compare only between sites with like neighbours, and to about 0.03 electron. In our tests an imbalance of under 0.2 electron followed the gradient poorly."]}, "run_times": {"this_property": ["r²SCAN+rVV10 single point with electric field gradients (10 atoms, 196 k-points): 28 s on 4 vCPUs (Intel Xeon).", "r²SCAN+rVV10 single point (10 atoms, 196 k-points): 39 s on 4 vCPUs (Intel Xeon).", "Together these used 4.5 vCPU-minutes."]}}